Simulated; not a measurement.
{"formula": "NbBrCl3", "space_group": "C2/m", "property": "refractive index and optical absorption", "method": {"name": "r²SCAN+rVV10 by independent particles, moved to HSE06's gap, without excitons, local fields, phonons or spin–orbit coupling", "program": "dft", "known_error": "In our tests on 54 crystals with direct gaps over 1.2 eV, it missed the refractive index measured below the gap by 3% on average, while Abbe numbers were about a quarter too high, and absorption near the edge was often only half the measured."}, "notes": ["Local fields would lower the index and the absorption most for light polarised perpendicular to its chains.", "The onsets share the error of HSE06's gap. We have no test on such crystals, and in our tests on other compounds of early transition metals HSE06 was usually wider than the measured gap, mostly an edge of absorption, by 0.4 to 1.0 eV.", "The remaining notes are on the crystal's structure and ground state.", "The gap of a halide in r²SCAN+rVV10 is typically 25 to 35% too narrow, by our tests."], "caution": "Some of these results are doubtful; see the notes after them.", "structure": {"cell": {"a": 12.028, "b": 6.909, "c": 8.225, "beta": 131.37}, "sites": [["Nb", "4g", 0, 0.2215, 0], ["Br", "4i", 0.226, 0, 0.1912], ["Cl", "4i", 0.3172, 0, 0.8438], ["Cl", "8j", 0.0275, 0.2431, 0.3055]], "relaxed_in": "r²SCAN+rVV10", "starting_structure": "a calculated one from the Open Quantum Materials Database"}, "values": {"refractive_index_at_long_wavelengths": 2.26, "electronic_permittivity": 5.12, "refractive_index_at_589_nm": 2.46, "refractive_index_at_589_nm_by_polarisation": {"perpendicular to the bc plane": 2.18, "along c": 2.5, "along b": 2.67}, "birefringence_at_long_wavelengths": 0.317, "birefringence_at_589_nm": 0.499, "abbe_number": null, "onset_of_direct_absorption_at_1_per_μm_eV": 2.54, "onset_above_band_gap_eV": 0.55, "onset_of_direct_absorption_at_10_per_μm_eV": 3.4, "direct_absorption_at_589_nm_per_μm": 0.33, "efficiency_of_an_ideal_solar_cell_0.5_μm_thick_by_direct_absorption_percent": 10.2}, "ground_state": {"method": "r²SCAN+rVV10", "program": "dft", "energy_above_hull_meV_per_atom": 3, "magnetic_order": "none"}, "notes_on_the_results": {"notes": ["Every transition is moved up by 0.78 eV, which makes the least direct gap 2.03 eV, as in HSE06. The band gap in HSE06 is 1.99 eV, and without phonons nothing is absorbed between the two.", "The transition across r²SCAN+rVV10's least direct gap, at Γ, is weak: its Kane energy 2|p|²/m is 0.01 eV, as a mean over polarisations. The first transition at that point whose mean Kane energy is 1 eV or more lies 1.53 eV higher.", "Direct absorption that is under 1 per μm, but can still matter in a thick piece, begins at the least direct gap of 2.03 eV.", "Some polarisation reaches 1 per μm at 2.48 eV, and at 3.37 eV all of them do, a spread of 0.89 eV. The first polarisation lies along b and the last at 8° from c, 90° apart. In between, the strongest absorption falls back to 1.7 per μm, at 3.04 eV.", "Up to 9 eV, the mean ε₂, smoothed by 0.1 eV, has peaks of 0.38 at 2.7 eV, 11 at 3.5 eV, 9.4 at 4.4 eV and 5.7 at 7.1 eV.", "Light of 589 nm lies above the direct gap, so the index there is the real part of a complex one, which we haven't tested and which can change fast with the wavelength. The mean index rises by 0.2093 from 656 to 486 nm, for an Abbe number of 7.0, which doesn't count, since the crystal absorbs at or near those wavelengths.", "Sunlight (AM1.5G) offers 14.7 mA/cm² above the band gap of 1.99 eV, of which a film 500 nm thick on a mirror, with no reflection at its front, absorbs 6.6. With only the radiative loss of a perfect absorber with that gap, a film's efficiency would be 10.2%."]}, "run_times": {"this_property": ["HSE06 single point with band energies (10 atoms, 4×4×4 k-mesh, bands at 1 k-point): 10 s on 16 vCPUs (AMD EPYC).", "r²SCAN+rVV10 single point with independent-particle optics (10 atoms, 4×4×4 k-mesh, 98 bands, k·p interpolation between the k-points): 52 s on 4 vCPUs (Intel Xeon).", "r²SCAN+rVV10 single point with independent-particle optics (10 atoms, 4×4×4 k-mesh, 1 k-point for the optics, 26 empty bands): 15 s on 4 vCPUs (AMD EPYC).", "Together these used 7.1 vCPU-minutes."]}}